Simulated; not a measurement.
{"formula": "KCuSnCl6", "space_group": "P-31c", "property": "relaxed structure and formation energy", "method": {"name": "r²SCAN+rVV10", "program": "dft"}, "notes": ["A learned potential took the relaxation's first steps, and DFT finished it. No distortion of lower symmetry was looked for, except any that an order of spins or orbitals brings, so the crystal may be unstable against one.", "The values with spin–orbit coupling rest on a further run, with no atom moved. All the others leave it out.", "The hull is built from a list of measured and predicted phases of these elements, in the same method. Most of those were relaxed by a learned potential and then loosely by DFT, which in a few left the potential's cell as it was.", "In our tests the cohesive energies of 22 transition metals missed by 0.4 eV per atom on average, and a compound carries its elements' errors in proportion.", "The formation energy is relative to bcc K, fcc Cu, grey Sn and Cl₂ molecules.", "Our list of phases has no other structure of this formula, so none was compared.", "r²SCAN binds monovalent Cu in halides too weakly against divalent Cu and the metal, by 0.3 to 0.5 eV for each Cu atom in our tests against measurement. So it makes the real CuCl, CuBr and CuI unstable, and halides with less Cu too stable.", "r²SCAN+rVV10 puts Cu's and Ag's filled d levels too high, so such a compound's gap is typically 1 to 2 eV too narrow, and can close."], "structure": {"cell": {"a": 6.46, "c": 13.396}, "sites": [["K", "2b", 0, 0, 0], ["Cu", "2c", "1/3", "2/3", 0.25], ["Sn", "2d", "2/3", "1/3", 0.25], ["Cl", "12i", 0.0059, 0.3714, 0.645]], "relaxed_in": "r²SCAN+rVV10", "before_relaxation": {"source": "a calculated one from the Alexandria database", "space_group": "P-31c", "cell": {"a": 6.6, "c": 13.876}, "sites": [["K", "2b", 0, 0, 0], ["Cu", "2c", "1/3", "2/3", 0.25], ["Sn", "2d", "2/3", "1/3", 0.25], ["Cl", "12i", 0.0067, 0.3746, 0.6477]]}}, "values": {"formation_energy_eV_per_atom": -1.326, "energy_above_hull_meV_per_atom": 49, "cohesive_energy_eV_per_atom": 3.15, "band_gap_eV": 0.77, "gap_is_direct": true, "least_direct_gap_eV": 0.77, "density_g_per_cm3": 2.98, "volume_Å3_per_atom": 26.9, "magnetic_order": "none", "formation_energy_with_spin_orbit_eV_per_atom": -1.324, "band_gap_with_spin_orbit_eV": 0.76, "least_direct_gap_with_spin_orbit_eV": 0.76, "dimensions_of_bonding": 3, "is_polar": false, "nearest_neighbours_Å": {"Sn–Cl": 2.46, "Cu–Cl": 2.51, "K–Cl": 3.07}, "neighbours": {"K": "6 Cl at 3.07 Å [KCl₆ octahedron, angles 84 to 96°]", "Cu": "6 Cl at 2.51 Å [CuCl₆ octahedron, angles 82 to 96°]", "Sn": "6 Cl at 2.46 Å [SnCl₆ octahedron, angles 84 to 96°]", "Cl": "1 Sn at 2.46 Å, 1 Cu at 2.51 Å (Sn–Cl–Cu 97°) and 1 K at 3.07 Å"}, "shortest_distances_of_other_pairs_Å": {"Cu–Sn": 3.73}, "lowest_mixture_of_other_formulas": [{"formula": "Cu2SnCl6", "space_group": "R3", "share_of_atoms": 0.5, "formation_energy_eV_per_atom": -0.957, "structure_is_by_analogy": true}, {"formula": "K2SnCl6", "space_group": "P2_1/c", "share_of_atoms": 0.5, "formation_energy_eV_per_atom": -1.794, "structure_is_from": "the Materials Project"}], "energy_above_that_mixture_meV_per_atom": 49}, "notes_on_the_results": {"notes": ["Through its 6 Cl, Cu shares edges with 3 Sn. Through its 6 Cl, Sn shares edges with 3 Cu. That count leaves out K.", "No moments survive from a start with parallel spins.", "The band gap is direct, at Γ. The valence bands are as high at a point near k = (0.67, −0.33, 0.42), to within 0.01 eV. Here k is in the reciprocal axes of the conventional cell."], "on_the_method": {"known_error": "On compounds with a large volume per atom in our tests, it missed measured formation enthalpies by 0.06 eV per atom and volumes by 1.7% on average. Its competing phases and elements may have used any of our builds. Put on one zero, their energies agreed within 0.13 meV per atom in nine of ten, but about one magnetic run in fifty ended in another state."}}, "run_times": {"relaxation_and_ground_state": ["The learned potential PET-MAD, first guess at the structure, which DFT may not use (18 atoms): 8 s on 4 vCPUs (Intel Xeon).", "r²SCAN+rVV10 single point, 2 runs (18 atoms, 32 k-points): 18 s and 27 s (spin-polarised) on 4 vCPUs (Intel Xeon).", "r²SCAN+rVV10 single point, 2 runs (18 atoms): 7 s (96 k-points) and 12 s (108 k-points) on 16 vCPUs (Intel Xeon).", "r²SCAN+rVV10 relaxation (18 atoms, 48 k-points, 6 steps): 9 s on 16 vCPUs (Intel Xeon).", "r²SCAN+rVV10 single point with band energies, 2 runs (18 atoms, 75 k-points): 11 s (bands at 55 k-points) and 15 s (bands at 14 k-points) on 16 vCPUs (Intel Xeon).", "r²SCAN+rVV10+SOC single point with band energies (18 atoms, 32 k-points, bands at 10 k-points): 19 s on 16 vCPUs (Intel Xeon).", "Together these used 23 vCPU-minutes."]}}